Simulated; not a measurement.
{"formula": "Th3AuC", "space_group": "Cmcm", "property": "relaxed structure and formation energy", "method": {"name": "r²SCAN", "program": "our DFT code", "known_error": "On alloys and other crystals with few anions or none in our tests, it missed measured formation enthalpies by 0.05 eV per atom and volumes by 1.5% on average. Its competing phases and elements may have used any of our builds. Put on one zero, their energies agreed within 0.13 meV per atom in nine of ten, but about one magnetic run in fifty ended in another state."}, "notes": ["A learned potential took the relaxation's first steps, and DFT finished it. No distortion of lower symmetry was looked for, except any that an order of spins or orbitals brings, so the crystal may be unstable against one.", "The values with spin–orbit coupling rest on a further run, with no atom moved. All the others leave it out. In our tests on ThN and ThTe, the coupling raised the formation energy by 0.01 eV per atom in our DFT code, but by 0.06 and 0.03 in VASP.", "The hull is built from a list of measured and predicted phases of these elements, in the same method. Most of those were relaxed by a learned potential and then loosely by DFT, which in a few left the potential's cell as it was.", "In our tests the cohesive energies of 22 transition metals missed by 0.4 eV per atom on average, and a compound carries its elements' errors in proportion.", "In our tests the cohesive energies of Th to Cm missed by up to 1 eV per atom.", "The states at the Fermi level are averaged over about 0.1 eV.", "A label such as Th1 counts that element's sites, in the structure's order.", "The formation energy is relative to fcc Th, fcc Au and graphite.", "Our list of phases has no other structure of this formula, so none was compared.", "Thorium has no stable isotope, so this crystal is radioactive."], "structure": {"cell": {"a": 3.806, "b": 12.707, "c": 10.221}, "sites": [["Th", "4c", 0, 0.0561, 0.25], ["Th", "8f", 0, 0.3701, 0.0515], ["Au", "4c", 0, 0.7533, 0.25], ["C", "4a", 0, 0, 0]], "relaxed_in": "r²SCAN", "before_relaxation": {"source": "a calculated one from the Open Quantum Materials Database", "space_group": "Cmcm", "cell": {"a": 3.786, "b": 12.738, "c": 10.224}, "sites": [["Th", "4c", 0, 0.0541, 0.25], ["Th", "8f", 0, 0.3699, 0.0499], ["Au", "4c", 0, 0.7531, 0.25], ["C", "4a", 0, 0, 0]]}}, "values": {"formation_energy_eV_per_atom": -0.511, "energy_above_hull_meV_per_atom": 0, "cohesive_energy_eV_per_atom": 6.28, "band_gap_eV": 0.0, "states_at_fermi_level_per_eV_per_atom": 0.74, "unenhanced_sommerfeld_coefficient_mJ_per_K2_per_mol_of_atoms": 1.74, "density_g_per_cm3": 12.16, "volume_Å3_per_atom": 24.71, "magnetic_order": "none", "formation_energy_with_spin_orbit_eV_per_atom": -0.54, "band_gap_with_spin_orbit_eV": 0.0, "states_at_fermi_level_with_spin_orbit_per_eV_per_atom": 0.76, "dimensions_of_bonding": 3, "is_polar": false, "nearest_neighbours_Å": {"Th–C": 2.57, "Th–Au": 3.15}, "neighbours": {"Th1": "2 C at 2.65 Å (149° apart), 3 Au (2 at 3.15 and 1 at 3.85 Å) and 10 Th (4 at 3.65, 4 at 3.74 and 2 at 3.81 Å)", "Th2": "2 C at 2.57 Å (95° apart), 3 Au (2 at 3.15 and 1 at 3.46 Å) and 9 Th at 3.46 to 3.81 Å", "Au": "9 Th (6 at 3.15, 2 at 3.46 and 1 at 3.85 Å) and 2 Au at 3.81 Å", "C": "6 Th (4 at 2.57 and 2 at 2.65 Å) [CTh₆ octahedron, angles 85 to 95°]"}, "lowest_mixture_of_other_formulas": [{"formula": "Th4Au2C", "space_group": "C2/m", "share_of_atoms": 0.6, "formation_energy_eV_per_atom": -0.569, "structure_is_from": "Alexandria"}, {"formula": "Th6AuC4", "space_group": "Cmcm", "share_of_atoms": 0.314, "formation_energy_eV_per_atom": -0.482, "structure_is_from": "Alexandria"}, {"formula": "Th", "share_of_atoms": 0.086}], "energy_above_that_mixture_meV_per_atom": -18}, "notes_on_the_results": {"notes": ["The relaxed crystal is itself among the listed phases, one from OQMD.", "No lower state came from starting with parallel or opposed spins."]}, "run_times": {"relaxation_and_ground_state": ["The learned potential PET-MAD, first guess at the structure, which DFT may not use (10 atoms): 16 s on 4 vCPUs (AMD EPYC).", "Our DFT code, r²SCAN single point, 12 runs: from 15 s (10 atoms, 144 k-points, light settings) to 2.1 min (20 atoms, 72 k-points, spin-polarised, light settings) on 4 vCPUs, summing to 10 min.", "Our DFT code, r²SCAN relaxation (10 atoms, 160 k-points, 7 steps): 60 s on 4 vCPUs (Intel Xeon 6975P-C).", "Our DFT code, r²SCAN single point with band energies (10 atoms, 180 k-points, bands at 168 k-points): 40 s on 4 vCPUs (Intel Xeon 6975P-C).", "Our DFT code, r²SCAN single point with density of states (10 atoms, 96 k-points, 768-point k-mesh for the density of states): 17 s on 4 vCPUs (AMD EPYC 9R45).", "Our DFT code, r²SCAN+SOC single point with density of states (10 atoms, 96 k-points, 768-point k-mesh for the density of states): 2.8 min on 4 vCPUs (Intel Xeon 6975P-C).", "Together these used 60 vCPU-minutes."]}}